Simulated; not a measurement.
{"series": "Lone atoms going under Mo(100)", "what_changes": "the guest", "about": "These values are gathered from the members' own records, and the series may have further members that aren't given here. A pair of members is compared in the methods that have both. The methods disagree on it if two put it in opposite orders, each by more than any stated margin, and it's otherwise too close to tell if one is within that margin. Signs are counted likewise. A percentage is null where the mean size is within the margin. Agreement between methods doesn't show that they're right.", "quantities": [{"quantity": "the shallow state's energy over that on the face, in eV", "methods_and_checks": ["Plane-wave PAW DFT in VASP 6.6.1, with its usual datasets at 450 eV. rev-vdW-DF2 made the structures, from the proposals of the learned potential PET-MAD. RPBE, BEEF-vdW and r²SCAN+rVV10 are single points on those, with all lengths scaled to each one's own lattice. The face is an ideal one, in a small cell with no other defect, and energies are electronic unless they say otherwise. The shallow zone is the first 2 to 3 Å under the face, and the deep one the next as many. The values are for one atom going under, while any others stay on the face. Our check against measurements, mostly quoted ones, had only lone atoms in pure metals, with no halogen and only two on a lattice site. It added the interstitials' zero-point energies. For the deepest H's energy against the enthalpy of solution in the bulk, in 14 cases (H), rev-vdW-DF2 was off by a mean 0.11 eV (24% of their mean size), and by 21% in the changes between them, which met our mark. The first figure is 42% in RPBE, 52% in BEEF-vdW and 23% in r²SCAN+rVV10. For the face's state against the deepest, beside the enthalpy of segregation, in 15 cases (C, S, Si and H), rev-vdW-DF2 was off by a mean 0.29 eV (23% of their mean size), and by 56% in the changes between them, which missed our mark. The first figure is 25% in RPBE, 25% in BEEF-vdW and 30% in r²SCAN+rVV10. Those on a lattice site were off by 0.70 eV (50%) and 0.75 eV (79%), against measurements that we had marked beforehand as weak. For the barriers against measured ones, most of which are of diffusion in the bulk and were set beside the inner hop's, in 15 cases (C, H, N and O), rev-vdW-DF2 was off by a mean 0.24 eV (18% of their mean size), and by 34% in the changes between them, which missed our mark. The first figure is 17% in RPBE, 19% in BEEF-vdW and 19% in r²SCAN+rVV10."], "members": [{"member": "H", "rev-vdW-DF2": 1.22, "RPBE": 1.23, "BEEF-vdW": 1.25, "r²SCAN+rVV10": 1.27}, {"member": "B", "note": "The shallow state has one of the film's atoms 1.5 Å off its site, so its energy includes that rearrangement. The shallow state isn't the lowest that was found. A structure with one of the film's atoms moved by over 1.5 Å lies 0.05 eV lower, in rev-vdW-DF2 on the structures' mesh, and such structures weren't sought for themselves.", "rev-vdW-DF2": 1.58, "RPBE": 1.6, "BEEF-vdW": 1.54, "r²SCAN+rVV10": 1.68}, {"member": "C", "rev-vdW-DF2": 1.67, "RPBE": 1.75, "BEEF-vdW": 1.75, "r²SCAN+rVV10": 1.86}, {"member": "N", "note": "The state on the face may be a magnet, as its test with spin gave no usable energy. The shallow state may be a magnet, as its test with spin gave no usable energy.", "rev-vdW-DF2": 1.99, "RPBE": 2.09, "BEEF-vdW": 2.1, "r²SCAN+rVV10": 2.11}, {"member": "F", "rev-vdW-DF2": 5.26, "RPBE": 5.54, "BEEF-vdW": 5.44, "r²SCAN+rVV10": 5.47}], "agreement": {"margin": 0.05, "all methods": {"on_each_member's_sign": {"agree": 5, "disagree": 0}, "on_each_pair's_order": {"agree": 10, "disagree": 0}}, "RPBE against rev-vdW-DF2": {"on_each_member's_sign": {"agree": 5, "disagree": 0}, "on_each_pair's_order": {"agree": 10, "disagree": 0}, "mean_difference": 0.098, "mean_absolute_difference_as_percent_of_the_mean_size": 4.2, "mean_absolute_difference_in_changes_between_members_as_percent_of_their_mean_size": 7.3}, "BEEF-vdW against rev-vdW-DF2": {"on_each_member's_sign": {"agree": 5, "disagree": 0}, "on_each_pair's_order": {"agree": 10, "disagree": 0}, "mean_difference": 0.072, "mean_absolute_difference_as_percent_of_the_mean_size": 3.8, "mean_absolute_difference_in_changes_between_members_as_percent_of_their_mean_size": 6.1}, "r²SCAN+rVV10 against rev-vdW-DF2": {"on_each_member's_sign": {"agree": 5, "disagree": 0}, "on_each_pair's_order": {"agree": 10, "disagree": 0}, "mean_difference": 0.134, "mean_absolute_difference_as_percent_of_the_mean_size": 5.7, "mean_absolute_difference_in_changes_between_members_as_percent_of_their_mean_size": 4.8}}}, {"quantity": "the deep state's energy over that on the face, in eV", "methods_and_checks": ["Plane-wave PAW DFT in VASP 6.6.1, with its usual datasets at 450 eV. rev-vdW-DF2 made the structures, from the proposals of the learned potential PET-MAD. RPBE, BEEF-vdW and r²SCAN+rVV10 are single points on those, with all lengths scaled to each one's own lattice. The face is an ideal one, in a small cell with no other defect, and energies are electronic unless they say otherwise. The shallow zone is the first 2 to 3 Å under the face, and the deep one the next as many. The values are for one atom going under, while any others stay on the face. Our check against measurements, mostly quoted ones, had only lone atoms in pure metals, with no halogen and only two on a lattice site. It added the interstitials' zero-point energies. For the deepest H's energy against the enthalpy of solution in the bulk, in 14 cases (H), rev-vdW-DF2 was off by a mean 0.11 eV (24% of their mean size), and by 21% in the changes between them, which met our mark. The first figure is 42% in RPBE, 52% in BEEF-vdW and 23% in r²SCAN+rVV10. For the face's state against the deepest, beside the enthalpy of segregation, in 15 cases (C, S, Si and H), rev-vdW-DF2 was off by a mean 0.29 eV (23% of their mean size), and by 56% in the changes between them, which missed our mark. The first figure is 25% in RPBE, 25% in BEEF-vdW and 30% in r²SCAN+rVV10. Those on a lattice site were off by 0.70 eV (50%) and 0.75 eV (79%), against measurements that we had marked beforehand as weak. For the barriers against measured ones, most of which are of diffusion in the bulk and were set beside the inner hop's, in 15 cases (C, H, N and O), rev-vdW-DF2 was off by a mean 0.24 eV (18% of their mean size), and by 34% in the changes between them, which missed our mark. The first figure is 17% in RPBE, 19% in BEEF-vdW and 19% in r²SCAN+rVV10."], "members": [{"member": "H", "rev-vdW-DF2": 1.2, "RPBE": 1.21, "BEEF-vdW": 1.24, "r²SCAN+rVV10": 1.26}, {"member": "B", "note": "The shallow state has one of the film's atoms 1.5 Å off its site, so its energy includes that rearrangement. The shallow state isn't the lowest that was found. A structure with one of the film's atoms moved by over 1.5 Å lies 0.05 eV lower, in rev-vdW-DF2 on the structures' mesh, and such structures weren't sought for themselves.", "rev-vdW-DF2": 2.59, "RPBE": 2.5, "BEEF-vdW": 2.5, "r²SCAN+rVV10": 2.68}, {"member": "C", "rev-vdW-DF2": 2.32, "RPBE": 2.3, "BEEF-vdW": 2.31, "r²SCAN+rVV10": 2.4}, {"member": "N", "note": "The state on the face may be a magnet, as its test with spin gave no usable energy. The shallow state may be a magnet, as its test with spin gave no usable energy.", "rev-vdW-DF2": 2.57, "RPBE": 2.6, "BEEF-vdW": 2.61, "r²SCAN+rVV10": 2.61}, {"member": "F", "rev-vdW-DF2": 5.73, "RPBE": 6.01, "BEEF-vdW": 5.89, "r²SCAN+rVV10": 5.91}, {"member": "Si", "note": "The deep state isn't the lowest that was found. A structure with one of the film's atoms moved by over 1.5 Å lies 5.56 eV lower, in rev-vdW-DF2 on the structures' mesh, and such structures weren't sought for themselves. The top before the deep state isn't on PET-MAD's lowest route, which gave none in DFT, so it may be too high. The search hadn't ended after 165 DFT calculations.", "rev-vdW-DF2": 7.21, "RPBE": 6.93, "BEEF-vdW": 6.95, "r²SCAN+rVV10": 7.46}, {"member": "P", "rev-vdW-DF2": 6.47, "RPBE": 6.22, "BEEF-vdW": 6.28, "r²SCAN+rVV10": 6.66}, {"member": "S", "rev-vdW-DF2": 6.78, "RPBE": 6.64, "BEEF-vdW": 6.72, "r²SCAN+rVV10": 6.99}, {"member": "Cl", "note": "The deep state isn't the lowest that was found. A structure with one of the film's atoms moved by over 1.5 Å lies 2.79 eV lower, in rev-vdW-DF2 on the structures' mesh, and such structures weren't sought for themselves.", "rev-vdW-DF2": 8.45, "RPBE": 8.71, "BEEF-vdW": 8.73, "r²SCAN+rVV10": 9.11}], "agreement": {"margin": 0.05, "all methods": {"on_each_member's_sign": {"agree": 9, "disagree": 0}, "on_each_pair's_order": {"agree": 35, "disagree": 1}}, "RPBE against rev-vdW-DF2": {"on_each_member's_sign": {"agree": 9, "disagree": 0}, "on_each_pair's_order": {"agree": 35, "disagree": 0, "too_close_to_tell": 1}, "mean_difference": -0.0222, "mean_absolute_difference_as_percent_of_the_mean_size": 3.1, "mean_absolute_difference_in_changes_between_members_as_percent_of_their_mean_size": 7.5}, "BEEF-vdW against rev-vdW-DF2": {"on_each_member's_sign": {"agree": 9, "disagree": 0}, "on_each_pair's_order": {"agree": 35, "disagree": 0, "too_close_to_tell": 1}, "mean_difference": -0.01, "mean_absolute_difference_as_percent_of_the_mean_size": 2.6, "mean_absolute_difference_in_changes_between_members_as_percent_of_their_mean_size": 6.4}, "r²SCAN+rVV10 against rev-vdW-DF2": {"on_each_member's_sign": {"agree": 9, "disagree": 0}, "on_each_pair's_order": {"agree": 35, "disagree": 0, "too_close_to_tell": 1}, "mean_difference": 0.196, "mean_absolute_difference_as_percent_of_the_mean_size": 4.1, "mean_absolute_difference_in_changes_between_members_as_percent_of_their_mean_size": 6.1}}}, {"quantity": "the barrier from the face to the shallow state, in eV", "methods_and_checks": ["Plane-wave PAW DFT in VASP 6.6.1, with its usual datasets at 450 eV. rev-vdW-DF2 made the structures, from the proposals of the learned potential PET-MAD. RPBE, BEEF-vdW and r²SCAN+rVV10 are single points on those, with all lengths scaled to each one's own lattice. The face is an ideal one, in a small cell with no other defect, and energies are electronic unless they say otherwise. The shallow zone is the first 2 to 3 Å under the face, and the deep one the next as many. The values are for one atom going under, while any others stay on the face. Our check against measurements, mostly quoted ones, had only lone atoms in pure metals, with no halogen and only two on a lattice site. It added the interstitials' zero-point energies. For the deepest H's energy against the enthalpy of solution in the bulk, in 14 cases (H), rev-vdW-DF2 was off by a mean 0.11 eV (24% of their mean size), and by 21% in the changes between them, which met our mark. The first figure is 42% in RPBE, 52% in BEEF-vdW and 23% in r²SCAN+rVV10. For the face's state against the deepest, beside the enthalpy of segregation, in 15 cases (C, S, Si and H), rev-vdW-DF2 was off by a mean 0.29 eV (23% of their mean size), and by 56% in the changes between them, which missed our mark. The first figure is 25% in RPBE, 25% in BEEF-vdW and 30% in r²SCAN+rVV10. Those on a lattice site were off by 0.70 eV (50%) and 0.75 eV (79%), against measurements that we had marked beforehand as weak. For the barriers against measured ones, most of which are of diffusion in the bulk and were set beside the inner hop's, in 15 cases (C, H, N and O), rev-vdW-DF2 was off by a mean 0.24 eV (18% of their mean size), and by 34% in the changes between them, which missed our mark. The first figure is 17% in RPBE, 19% in BEEF-vdW and 19% in r²SCAN+rVV10."], "members": [{"member": "H", "rev-vdW-DF2": 1.23, "RPBE": 1.24, "BEEF-vdW": 1.26, "r²SCAN+rVV10": 1.28}, {"member": "B", "note": "The shallow state has one of the film's atoms 1.5 Å off its site, so its energy includes that rearrangement. The shallow state isn't the lowest that was found. A structure with one of the film's atoms moved by over 1.5 Å lies 0.05 eV lower, in rev-vdW-DF2 on the structures' mesh, and such structures weren't sought for themselves.", "rev-vdW-DF2": 2.13, "RPBE": 2.13, "BEEF-vdW": 2.12, "r²SCAN+rVV10": 2.25}, {"member": "C", "rev-vdW-DF2": 3.82, "RPBE": 3.88, "BEEF-vdW": 3.87, "r²SCAN+rVV10": 4.11}, {"member": "N", "note": "The state on the face may be a magnet, as its test with spin gave no usable energy. The shallow state may be a magnet, as its test with spin gave no usable energy.", "rev-vdW-DF2": 3.93, "RPBE": 3.86, "BEEF-vdW": 3.87, "r²SCAN+rVV10": 4.15}, {"member": "F", "rev-vdW-DF2": 5.56, "RPBE": 5.79, "BEEF-vdW": 5.69, "r²SCAN+rVV10": 5.75}], "agreement": {"margin": 0.05, "all methods": {"on_each_member's_sign": {"agree": 5, "disagree": 0}, "on_each_pair's_order": {"agree": 9, "disagree": 0, "too_close_to_tell": 1}}, "RPBE against rev-vdW-DF2": {"on_each_member's_sign": {"agree": 5, "disagree": 0}, "on_each_pair's_order": {"agree": 9, "disagree": 0, "too_close_to_tell": 1}, "mean_difference": 0.046, "mean_absolute_difference_as_percent_of_the_mean_size": 2.2, "mean_absolute_difference_in_changes_between_members_as_percent_of_their_mean_size": 6.3}, "BEEF-vdW against rev-vdW-DF2": {"on_each_member's_sign": {"agree": 5, "disagree": 0}, "on_each_pair's_order": {"agree": 9, "disagree": 0, "too_close_to_tell": 1}, "mean_difference": 0.028, "mean_absolute_difference_as_percent_of_the_mean_size": 1.7, "mean_absolute_difference_in_changes_between_members_as_percent_of_their_mean_size": 4.2}, "r²SCAN+rVV10 against rev-vdW-DF2": {"on_each_member's_sign": {"agree": 5, "disagree": 0}, "on_each_pair's_order": {"agree": 9, "disagree": 0, "too_close_to_tell": 1}, "mean_difference": 0.174, "mean_absolute_difference_as_percent_of_the_mean_size": 5.2, "mean_absolute_difference_in_changes_between_members_as_percent_of_their_mean_size": 5.5}}}, {"quantity": "the barrier from the shallow state to the deep state, in eV", "methods_and_checks": ["Plane-wave PAW DFT in VASP 6.6.1, with its usual datasets at 450 eV. rev-vdW-DF2 made the structures, from the proposals of the learned potential PET-MAD. RPBE, BEEF-vdW and r²SCAN+rVV10 are single points on those, with all lengths scaled to each one's own lattice. The face is an ideal one, in a small cell with no other defect, and energies are electronic unless they say otherwise. The shallow zone is the first 2 to 3 Å under the face, and the deep one the next as many. The values are for one atom going under, while any others stay on the face. Our check against measurements, mostly quoted ones, had only lone atoms in pure metals, with no halogen and only two on a lattice site. It added the interstitials' zero-point energies. For the deepest H's energy against the enthalpy of solution in the bulk, in 14 cases (H), rev-vdW-DF2 was off by a mean 0.11 eV (24% of their mean size), and by 21% in the changes between them, which met our mark. The first figure is 42% in RPBE, 52% in BEEF-vdW and 23% in r²SCAN+rVV10. For the face's state against the deepest, beside the enthalpy of segregation, in 15 cases (C, S, Si and H), rev-vdW-DF2 was off by a mean 0.29 eV (23% of their mean size), and by 56% in the changes between them, which missed our mark. The first figure is 25% in RPBE, 25% in BEEF-vdW and 30% in r²SCAN+rVV10. Those on a lattice site were off by 0.70 eV (50%) and 0.75 eV (79%), against measurements that we had marked beforehand as weak. For the barriers against measured ones, most of which are of diffusion in the bulk and were set beside the inner hop's, in 15 cases (C, H, N and O), rev-vdW-DF2 was off by a mean 0.24 eV (18% of their mean size), and by 34% in the changes between them, which missed our mark. The first figure is 17% in RPBE, 19% in BEEF-vdW and 19% in r²SCAN+rVV10."], "members": [{"member": "H", "rev-vdW-DF2": 0.36, "RPBE": 0.35, "BEEF-vdW": 0.34, "r²SCAN+rVV10": 0.39}, {"member": "C", "rev-vdW-DF2": 2.09, "RPBE": 1.98, "BEEF-vdW": 1.98, "r²SCAN+rVV10": 2.09}, {"member": "N", "note": "The state on the face may be a magnet, as its test with spin gave no usable energy. The shallow state may be a magnet, as its test with spin gave no usable energy.", "rev-vdW-DF2": 1.55, "RPBE": 1.4, "BEEF-vdW": 1.42, "r²SCAN+rVV10": 1.56}, {"member": "F", "rev-vdW-DF2": 0.78, "RPBE": 0.75, "BEEF-vdW": 0.73, "r²SCAN+rVV10": 0.77}], "agreement": {"margin": 0.05, "all methods": {"on_each_member's_sign": {"agree": 4, "disagree": 0}, "on_each_pair's_order": {"agree": 6, "disagree": 0}}, "RPBE against rev-vdW-DF2": {"on_each_member's_sign": {"agree": 4, "disagree": 0}, "on_each_pair's_order": {"agree": 6, "disagree": 0}, "mean_difference": -0.075, "mean_absolute_difference_as_percent_of_the_mean_size": 6.3, "mean_absolute_difference_in_changes_between_members_as_percent_of_their_mean_size": 8.4}, "BEEF-vdW against rev-vdW-DF2": {"on_each_member's_sign": {"agree": 4, "disagree": 0}, "on_each_pair's_order": {"agree": 6, "disagree": 0}, "mean_difference": -0.0775, "mean_absolute_difference_as_percent_of_the_mean_size": 6.5, "mean_absolute_difference_in_changes_between_members_as_percent_of_their_mean_size": 6.5}, "r²SCAN+rVV10 against rev-vdW-DF2": {"on_each_member's_sign": {"agree": 4, "disagree": 0}, "on_each_pair's_order": {"agree": 6, "disagree": 0}, "mean_difference": 0.0075, "mean_absolute_difference_as_percent_of_the_mean_size": 1.0, "mean_absolute_difference_in_changes_between_members_as_percent_of_their_mean_size": 2.2}}}]}